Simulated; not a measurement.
{"formula": "BeS", "space_group": "P4_2/mnm", "property": "lattice thermal conductivity", "of": {"temperature_K": 600}, "method": {"name": "the phonons' Boltzmann equation with three-phonon, four-phonon and isotope scattering, and wave-like tunnelling between branches, on forces from r²SCAN", "program": "The DFT code, phono3py 4.13 and FourPhonon 1.3, with our own scripts for the force constants", "known_error": "In our test of r²SCAN near 300 K on 44 crystals that are bonded in three dimensions, it lay typically 13% above single crystals' measured values and 50% above polycrystals', and one in ten was off by a factor of 2."}, "notes": ["The conductivity is a mean over directions, for the perfect lattice as it is at 0 K, whether or not that survives to this temperature.", "The force constants were fitted to the forces in 90 randomly displaced supercells, with Born charges found by perturbation theory with r²SCAN.", "The strongest bonds set the cubic forces' share, which says little of a loosely held atom.", "The carriers' medians are weighted by the heat that each mode carries, and that of the free path needn't be the product of the other two. These medians follow whichever modes still carry the heat, so more scattering can raise them.", "Branches are counted from the lowest at each wavevector.", "The phonons' mesh has 1,377 wavevectors, and a listed mode's share of the heat is that of all its equivalent wavevectors together. The modes nearest Γ also stand for the longer waves that the mesh misses, so their shares, and those of the lowest frequencies, depend on the mesh.", "Tunnelling between branches is in the conductivity, and is left out of the shares of the heat and of the medians.", "The grains' walls are taken to scatter every phonon. The values by axis within one grain include tunnelling.", "Wavevectors q are in the reciprocal axes of the conventional cell.", "The remaining notes are on the crystal's structure and ground state.", "The gap in r²SCAN is typically 20 to 30% too narrow, by our tests."], "values": {"conductivity_W_per_m_K": 27, "conductivity_by_axis_W_per_m_K": {"a": 22, "b": 22, "c": 38}, "isotopically_pure_conductivity_W_per_m_K": 28, "conductivity_in_100_nm_grains_W_per_m_K": 17, "conductivity_by_axis_within_one_100_nm_grain_W_per_m_K": {"a": 14, "b": 14, "c": 24}, "frequency_below_which_heat_is_carried_in_100_nm_grains_cm-1": {"50%": 167, "90%": 275}, "percent_of_heat_by_the_lowest_three_branches_in_100_nm_grains": 47, "lattice_thermal_diffusivity_mm2_per_s": 11, "isochoric_heat_capacity_MJ_per_m3_K": 2.52, "heat_carriers": {"median_free_path_nm": 36, "median_speed_km_per_s": 4.3, "median_lifetime_ps": 8.6, "percent_of_heat_capacity_that_carries_half_the_heat": 3.4}, "frequency_below_which_heat_is_carried_cm-1": {"50%": 138, "90%": 257}, "percent_of_heat_by_frequency_cm-1": {"0 to 50": 15, "50 to 100": 20, "100 to 150": 21, "150 to 200": 19, "200 to 250": 13, "250 to 300": 7, "over 300": 5}, "percent_of_heat_by_branch": {"1": 20, "2": 25, "3": 14, "4": 14, "5": 6, "6": 5, "7 to 24": 16}, "modes_that_carry_the_most_heat": [{"branch": 2, "at": "q = (1/9, 0, 0)", "equivalent_wavevectors": 4, "frequency_cm-1": 31, "speed_km_per_s": 4.9, "lifetime_ps": 150, "percent_of_heat": 2.5}, {"branch": 2, "at": "q = (1/9, 0, 1/17)", "equivalent_wavevectors": 8, "frequency_cm-1": 43, "speed_km_per_s": 5.1, "lifetime_ps": 72, "percent_of_heat": 2.2}, {"branch": 3, "at": "q = (1/9, 0, 0)", "equivalent_wavevectors": 4, "frequency_cm-1": 48, "speed_km_per_s": 7.5, "lifetime_ps": 50, "percent_of_heat": 2.0}, {"branch": 2, "at": "q = (1/9, 1/9, 1/17)", "equivalent_wavevectors": 8, "frequency_cm-1": 53, "speed_km_per_s": 5.0, "lifetime_ps": 71, "percent_of_heat": 1.9}, {"branch": 3, "at": "q = (0, 0, 1/17)", "equivalent_wavevectors": 2, "frequency_cm-1": 53, "speed_km_per_s": 9.2, "lifetime_ps": 73, "percent_of_heat": 1.8}, {"branch": 1, "at": "q = (1/9, 0, 0)", "equivalent_wavevectors": 4, "frequency_cm-1": 26, "speed_km_per_s": 4.2, "lifetime_ps": 140, "percent_of_heat": 1.8}, {"branch": 1, "at": "q = (1/9, 0, 1/17)", "equivalent_wavevectors": 8, "frequency_cm-1": 39, "speed_km_per_s": 4.6, "lifetime_ps": 72, "percent_of_heat": 1.8}, {"branch": 3, "at": "q = (1/9, 0, 1/17)", "equivalent_wavevectors": 8, "frequency_cm-1": 70, "speed_km_per_s": 7.9, "lifetime_ps": 17, "percent_of_heat": 1.3}], "heat_capacity_weighted_anharmonic_linewidth_percent_of_frequency": 1.4, "cubic_forces_at_classical_thermal_displacements_percent_of_harmonic": 24, "four_phonon_percent_of_heat_carrying_phonons_scattering": 11, "tunnelling_percent_of_conductivity": 1}, "structure": {"cell": {"a": 5.907, "c": 3.46}, "sites": [["Be", "4f", 0.1689, 0.1689, 0], ["S", "4g", 0.1913, 0.8087, 0]], "relaxed_in": "r²SCAN", "starting_structure": "a calculated one from the Alexandria database"}, "ground_state": {"method": "r²SCAN", "program": "dft", "energy_above_hull_meV_per_atom": 59, "magnetic_order": "none"}, "notes_on_the_results": {"notes": ["The conductivity would be 15% higher without four-phonon scattering, and 5% lower in the relaxation-time approximation.", "Our own correction for the longest sound waves, which phono3py's mesh samples poorly, gives 8% of the conductivity.", "By the fitted force constants, the lowest optical mode at Γ is 75 cm⁻¹, moving the atoms mostly perpendicular to c, with 85% of its kinetic energy on S and 15% on Be; and the lowest mode of the waves that double the cell, at X, is 111 cm⁻¹, moving the atoms mostly perpendicular to c, with 81% of its kinetic energy on S and 19% on Be. A mode can be low because its atoms are heavy, so these shares needn't show which atom is held most loosely.", "A separate calculation of its harmonic spectrum, by frozen waves, found no imaginary mode at its own wavevectors.", "The remaining notes are on the crystal's structure and ground state.", "The crystal lies 59 meV per atom above another structure of this formula, a measured one (COD 9008836) in space group F-43m."]}, "run_times": {"this_property": ["Drawing of randomly displaced supercells: 1 s on 4 vCPUs (Intel Xeon).", "r²SCAN single point, 62 runs: from 6 s (32 atoms, 2×2×2 k-mesh) to 19 s (32 atoms, 18 k-points) on 4 vCPUs, summing to 11 min.", "r²SCAN single point, 32 runs: from 3 s (40 atoms, 12 k-points) to 14 s (40 atoms, 18 k-points) on 16 vCPUs, summing to 3.2 min.", "r²SCAN DFPT permittivity and Born charges with their ground state (8 atoms, 72 k-points, further k-points of its own for the field's response): 20 s on 4 vCPUs (Intel Xeon).", "phono3py and FourPhonon, phonon Boltzmann transport with three-phonon scattering and randomly sampled four-phonon processes, after a fit of force constants to given forces (8 atoms, 1,377 three-phonon q-points): 3.0 min on 16 vCPUs (Intel Xeon).", "Together these used 2.4 vCPU-hours."]}}